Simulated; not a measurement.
{"formula": "Ba2Sr2As2O", "space_group": "I4/mmm", "property": "refractive index and optical absorption", "method": {"name": "r²SCAN+rVV10 by independent particles, moved to HSE06's gap, without excitons, local fields, phonons or spin–orbit coupling", "program": "dft", "known_error": "In our tests on 54 crystals with direct gaps over 1.2 eV, it missed the refractive index measured below the gap by 3% on average, while Abbe numbers were about a quarter too high, and absorption near the edge was often only half the measured."}, "notes": ["The onsets share the error of HSE06's gap. In our tests on 150 semiconductors to which it gave 1 to 4 eV, HSE06 missed the measured gap by 0.3 eV on average, and was up to about 1 eV too narrow in ionic ones.", "Coordinates of k are in the reciprocal axes of the conventional cell."], "caution": "Some of these results are doubtful; see the notes after them.", "values": {"refractive_index_at_long_wavelengths": 2.67, "electronic_permittivity": 7.15, "refractive_index_at_589_nm": 2.96, "refractive_index_at_589_nm_by_polarisation": {"across c": 2.96, "along c": 2.95}, "birefringence_at_long_wavelengths": 0.149, "birefringence_at_589_nm": 0.015, "abbe_number": null, "onset_of_direct_absorption_at_1_per_μm_eV": 1.21, "onset_above_band_gap_eV": 0.02, "onset_of_direct_absorption_at_10_per_μm_eV": 2.72, "direct_absorption_at_589_nm_per_μm": 5.3, "efficiency_of_an_ideal_solar_cell_0.5_μm_thick_by_direct_absorption_percent": 31.7}, "structure": {"cell": {"a": 4.904, "c": 17.041}, "sites": [["Ba", "4e", 0, 0, 0.1717], ["Sr", "4c", 0, 0.5, 0], ["As", "4e", 0, 0, 0.3691], ["O", "2a", 0, 0, 0]], "relaxed_in": "r²SCAN+rVV10", "starting_structure": "a calculated one, made by putting other elements into a structure from the Materials Project or the Crystallography Open Database and relaxing it with the learned potential PET-OMat"}, "ground_state": {"method": "r²SCAN+rVV10", "program": "dft", "energy_above_hull_meV_per_atom": 0, "magnetic_order": "none"}, "notes_on_the_results": {"notes": ["Every transition is moved up by 0.31 eV, which makes the least direct gap 1.19 eV, as in HSE06. That is also its band gap.", "The transition across r²SCAN+rVV10's least direct gap, at the zone-boundary point k = (0, 0, 1), is allowed: its Kane energy 2|p|²/m is 2.46 eV, as a mean over polarisations (3.7 across c and 0.00 along c). That is summed over the 2 transitions within about 0.03 eV of the lowest.", "Some polarisation reaches 1 per μm at 1.19 eV, and at 1.85 eV all of them do, a spread of 0.66 eV. By axis, it is first reached at 1.19 eV across c and 1.85 eV along c.", "Up to 8 eV, the mean ε₂, smoothed, has peaks of 9.2 at 3.0 eV and 9.8 at 5.0 eV.", "Light of 589 nm lies above the direct gap, so the index there is the real part of a complex one, which we haven't tested and which can change fast with the wavelength. The mean index rises by 0.3142 from 656 to 486 nm, for an Abbe number of 6.2, which doesn't count, since the crystal absorbs at or near those wavelengths.", "Sunlight (AM1.5G) offers 40.7 mA/cm² above the band gap of 1.19 eV, of which a film 500 nm thick on a mirror, with no reflection at its front, absorbs 38.7. With only the radiative loss of a perfect absorber with that gap, a film's efficiency would be 31.7%.", "Spin–orbit coupling, which is left out, narrows the least direct gap by 0.12 eV, and may move the onsets by as much.", "The remaining notes are on the crystal's structure and ground state.", "At its size, the gap in r²SCAN+rVV10 is typically 20 to 40% too narrow, by our tests, and can be under half the real one."]}, "run_times": {"this_property": ["HSE06 single point (7 atoms, 72 k-points): 12 s on 16 vCPUs (AMD EPYC).", "r²SCAN+rVV10 single point with independent-particle optics, 2 runs (7 atoms, 147 k-points): 12 s (1 k-point for the optics, 32 empty bands) and 65 s (57 empty bands) on 4 vCPUs (AMD EPYC).", "Together these used 8.3 vCPU-minutes."]}}